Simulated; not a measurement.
{"formula": "C26H24Cl2N8NiO10S2", "space_group": "P-1", "property": "refractive index and optical absorption", "method": {"name": "r²SCAN+rVV10 by independent particles, moved to HSE06's gap, without excitons, local fields, phonons or spin–orbit coupling", "program": "dft", "known_error": "We have no test on magnets, and in our tests on 54 other crystals with direct gaps over 1.2 eV, it missed the refractive index measured below the gap by 3% on average."}, "notes": ["In a magnet one shift for all transitions is crude, and those within an ion's own shell, which colour many such crystals, are missing.", "The onsets share the error of HSE06's gap. In our tests on 44 magnetic insulators of 3d metals, HSE06 missed the measured gap, mostly an edge of absorption, by 0.7 eV on average, and was usually too wide.", "Coordinates of k are in the reciprocal axes of the conventional cell.", "The remaining notes are on the crystal's structure and ground state.", "Without a U, the gap in r²SCAN+rVV10 of a compound with moments on an open d shell can be several times too narrow.", "r²SCAN+rVV10 can choose the wrong magnetic order, or give one to a crystal that really has none."], "caution": "The crystal's structure or ground state is in some doubt; see the notes after the results.", "values": {"refractive_index_at_long_wavelengths": 1.79, "electronic_permittivity": 3.22, "refractive_index_at_589_nm": 1.85, "refractive_index_at_589_nm_by_polarisation": {"at 46° from c": 1.54, "at 51° from b": 1.88, "at 47° from c": 2.08}, "birefringence_at_long_wavelengths": 0.458, "birefringence_at_589_nm": 0.533, "abbe_number": 20, "onset_of_direct_absorption_at_1_per_μm_eV": 3.93, "onset_above_band_gap_eV": 0.43, "onset_of_direct_absorption_at_10_per_μm_eV": 4.04, "direct_absorption_at_589_nm_per_μm": 0, "efficiency_of_an_ideal_solar_cell_0.5_μm_thick_by_direct_absorption_percent": 0.1}, "structure": {"cell": {"a": 8.751, "b": 9.424, "c": 9.42, "alpha": 87.94, "beta": 89.49, "gamma": 73.51}, "sites": [["Ni", "1a", 0, 0, 0], ["C", "2i", 0.0238, 0.7482, 0.5361], ["C", "2i", 0.0314, 0.4633, 0.2851], ["C", "2i", 0.0687, 0.5708, 0.186], ["C", "2i", 0.1154, 0.5063, 0.6462], ["C", "2i", 0.119, 0.2329, 0.3906], ["C", "2i", 0.143, 0.6154, 0.555], ["C", "2i", 0.1734, 0.6952, 0.0031], ["C", "2i", 0.2348, 0.9645, 0.7469], ["C", "2i", 0.2464, 0.7558, 0.8861], ["C", "2i", 0.3046, 0.0808, 0.0701], ["C", "2i", 0.3619, 0.8867, 0.6648], ["C", "2i", 0.375, 0.6715, 0.8106], ["C", "2i", 0.4338, 0.7382, 0.6973], ["O", "2i", 0.1701, 0.0414, 0.1294], ["O", "2i", 0.2919, 0.8228, 0.3211], ["O", "2i", 0.4382, 0.1839, 0.6419], ["O", "2i", 0.4845, 0.595, 0.3717], ["O", "2i", 0.4883, 0.7192, 0.1488], ["N", "2i", 0.0075, 0.2881, 0.8246], ["N", "2i", 0.0533, 0.7822, 0.0722], ["N", "2i", 0.147, 0.3356, 0.3018], ["N", "2i", 0.177, 0.901, 0.8556], ["H", "2i", 0.042, 0.835, 0.4653], ["H", "2i", 0.1787, 0.0818, 0.7273], ["H", "2i", 0.2039, 0.4006, 0.6641], ["H", "2i", 0.2149, 0.1306, 0.4034], ["H", "2i", 0.2114, 0.9603, 0.1998], ["H", "2i", 0.2559, 0.5969, 0.5001], ["H", "2i", 0.2616, 0.1651, 0.9863], ["H", "2i", 0.3622, 0.1264, 0.1522], ["H", "2i", 0.3889, -0.0159, 0.0259], ["H", "2i", 0.404, 0.943, 0.5775], ["H", "2i", 0.4259, 0.5551, 0.8381], ["H", "2i", 0.4671, 0.3252, 0.3645], ["S", "2i", 0.2237, 0.515, 0.0657], ["Cl", "2i", 0.4587, 0.7374, 0.2996]], "relaxed_in": "r²SCAN+rVV10", "starting_structure": "a measured one from the Crystallography Open Database"}, "ground_state": {"method": "r²SCAN+rVV10", "program": "dft", "energy_above_hull_meV_per_atom": 486, "magnetic_order": "ferromagnetic", "kind_of_order_is_decided_in_this_method": false}, "notes_on_the_results": {"notes": ["Every transition is moved up by 1.40 eV, which makes the least direct gap 3.53 eV, as in HSE06. The band gap in HSE06 is 3.50 eV, and without a phonon or the flip of a spin nothing is absorbed between the two.", "The transition across r²SCAN+rVV10's least direct gap, at the zone-boundary point k = (0, 0.5, 0.5), is forbidden or nearly so: its Kane energy 2|p|²/m is under 0.01 eV. The first transition at that point whose mean Kane energy is 1 eV or more lies 0.78 eV higher.", "Direct absorption that is under 1 per μm, but can still matter in a thick piece, begins at the least direct gap of 3.53 eV.", "Some polarisation reaches 1 per μm at 3.87 eV, and at 4.63 eV all of them do, a spread of 0.76 eV. The first polarisation lies at 44° from b and the last at 34° from a, 73° apart.", "Up to 11 eV, the mean ε₂, smoothed by 0.1 eV, has peaks of 4.1 at 4.5 eV, 3.2 at 7.2 eV and 1.6 at 8.2 eV.", "The remaining notes are on the crystal's structure and ground state.", "The magnetic order is undecided, since the lowest states are too close to rank with confidence. The spins lie 8.8 Å or more apart and hardly couple, so they would be paramagnetic at all but the lowest temperatures."]}, "run_times": {"this_property": ["HSE06 single point with band energies (73 atoms, 12 k-points, bands at 7 k-points, spin-polarised): 2.0 min on 32 vCPUs (Intel Xeon).", "r²SCAN+rVV10 single point with independent-particle optics (73 atoms, 64 k-points, 320 bands, k·p interpolation between the k-points, spin-polarised): 5.7 min on 16 vCPUs (Intel Xeon).", "r²SCAN+rVV10 single point with independent-particle optics (73 atoms, 64 k-points, 1 k-point for the optics, 100 empty bands, spin-polarised): 4.7 min on 16 vCPUs (Intel Xeon).", "Together these used 3.8 vCPU-hours."]}}